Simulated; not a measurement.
{"reaction": "TiCp(OMe)3 + HF → TiF(OMe)3 + CpH", "what": "Exchange of Cp in (cyclopentadienyl)trimethoxotitanium with HF, in the gas", "ligands": {"Cp": "cyclopentadienyl", "OMe": "methoxo"}, "about": "Each species is calculated as one uncharged molecule in vacuum, in its lowest form found, whatever its form in a real solid, liquid or vapour. Molecules are chosen to fill series, and some have never been made.", "series": ["Exchange of X in Ti(OMe)3X with HF, in the gas", "Exchange of Cp in TiCp(OMe)3 with a co-reactant, in the gas"], "method": {"program": "The DFT code, in Gaussian basis sets, with all electrons and scalar relativity (X2C).", "structures": "Shapes, conformers and spins were searched with the learned potential OrbMol-v2. The lowest few of each spin were then relaxed in PBE0-D3(BJ), which also gave the harmonic vibrations. That used x2c-TZVPPall on C and H, and the energies' basis on other atoms.", "energies": "Single points on those structures, each with a search for lower electronic states, in x2c-TZVPPall (quadruple zeta from K on) with added diffuse functions, and with no counterpoise correction. Open shells are unrestricted, and so is a singlet where that lowers it. Each species has the spin that is lowest in ωB97M-V, which is the main method. ωB97M(2) is a double hybrid.", "CCSD(T)": "On restricted Hartree–Fock orbitals, in x2c-TZVPPall, plus MP2's change on going to x2c-QZVPPall with added diffuse functions. Hf to Hg instead have cc-pwCVTZ-PP and cc-pwCVQZ-PP, with core potentials. The valence is correlated, with any shells just under it, and the rest is frozen. It isn't extrapolated to a complete basis.", "thermal_terms": "An ideal gas at 1 bar, of rigid rotors with PBE0-D3(BJ)'s unscaled harmonic vibrations. The entropy of modes under about 100 cm⁻¹ is damped by Grimme's formula. Only one conformer counts, so entropies and free energies of floppy molecules are rough. All the methods share these terms, and the spin–orbit shift.", "charges_and_bond_orders": "Intrinsic charges and spin populations come from the DFT code's own form of intrinsic atomic orbitals, and bond orders are Wiberg–Mayer indices in similar orbitals.", "spin_orbit_coupling": "Only degenerate radicals' first-order lowering is counted, from their PBE0 orbitals, or for a free atom from the DFT code's built-in PBE atom."}, "check_against_measurements": "This reaction counts as unchecked, as the check had too few cases like it. On 30 measured exchange enthalpies (nearly all the mean, per ligand, of replacing all of a centre's halides, methyls or hydrides with HF or water), ωB97M-V is off by a mean of 5 kJ/mol (11%), and passes the marks that were set beforehand.", "check_of_the_search": "Of 139 random reactions that were searched again, with 2.5 times the effort and other random starts, 0 of 263 species and 2 of 32 saddles came out over 4 kJ/mol lower. The largest fall in a barrier was 41 kJ/mol (13%). The reaction enthalpies moved by a mean of 0.1 kJ/mol (0.04%). That leaves out 1 whose repeat hadn't ended.", "products_less_reactants": {"enthalpy_at_298_K_kJ_per_mol": {"ωB97M-V": -50.5, "PBE0-D3(BJ)": -45.4, "r²SCAN-D4": -52.3, "ωB97M(2)": -38.1, "CCSD(T)": -34.4}, "agreement": "The 5 values agree on its sign. They span 18 kJ/mol, or 35% of ωB97M-V's.", "its_parts_kJ_per_mol": {"ωB97M-V electronic energy": -50.8, "spin–orbit shift": 0.0, "PBE0-D3(BJ) zero-point energy": 2.3, "heating to 298 K": -2.0}, "PBE0-D3(BJ)_entropy_at_298_K_J_per_mol_K": 45, "ωB97M-V_Gibbs_energy_at_1_bar_kJ_per_mol": {"298 K": -64, "500 K": -72, "700 K": -78}, "D3(BJ)_dispersion's_part_of_PBE0's_value_kJ_per_mol": 19.6}, "barrier": {"path": "One step, in the reactant's spin, in which one molecule of the co-reactant binds to the centre, and passes a hydrogen to the leaving ligand's donor atom. No other mechanism was searched, and one may be faster. Any complex of the two reactants isn't calculated here. Where a Lewis acid meets a base such as NH3 or H2O, the barrier from their complex can be higher by 100 kJ/mol or more.", "search": "It's the lowest found in 40 tries with the learned potential OrbMol-v2, refined in PBE0-D3(BJ). Only the potential's own saddle, which lies close by, was followed downhill to both sides.", "check_against_measurements": "This kind of step is unchecked, as the check had no such case. A check on 9 measured activation energies (of β-hydride elimination from alkyls of B, Al and Ga, and of the decay of SiH4, Si2H6 and GeH4) missed its marks, as only 5 gave a saddle in PBE0. With ωB97M-V added for such saddles, 9 of the same cases give one, and ωB97M-V is off by a mean of 10 kJ/mol (6.3%), and most on Si2H6, whose saddle lies under its products. Its changes between like molecules are 83% off, and too few are clear for a verdict.", "from_the_separate_reactants_to_the_saddle_without_tunnelling": {"enthalpy_at_298_K_kJ_per_mol": {"ωB97M-V": 48.6, "PBE0-D3(BJ)": 43.0, "r²SCAN-D4": 23.5, "ωB97M(2)": 54.7, "CCSD(T)": 59.8}, "agreement": "The 5 values agree on its sign. They span 36 kJ/mol, or 75% of ωB97M-V's.", "its_parts_kJ_per_mol": {"ωB97M-V electronic energy": 59.4, "spin–orbit shift": 0.0, "PBE0-D3(BJ) zero-point energy": -6.0, "heating to 298 K": -4.7}, "PBE0-D3(BJ)_entropy_at_298_K_J_per_mol_K": -146, "ωB97M-V_Gibbs_energy_at_1_bar_kJ_per_mol": {"298 K": 92, "500 K": 122, "700 K": 152}, "D3(BJ)_dispersion's_part_of_PBE0's_value_kJ_per_mol": -4.1}, "saddle_in_PBE0-D3(BJ)": {"imaginary_wavenumber_cm⁻¹": 822, "breaking": [{"bond": "F–H", "length_Å": 1.182, "order": 0.36}, {"bond": "Ti–C", "length_Å": 3.535, "order": 0.04}], "forming": [{"bond": "C–H", "length_Å": 1.38, "order": 0.36}, {"bond": "Ti–F", "length_Å": 2.037, "order": 0.32}], "moving_hydrogen's_intrinsic_charge_e": 0.38, "centre's_intrinsic_charge_e": 1.52, "atoms_Å": "Ti 0.000 0.000 0.000; C -2.882 -0.890 1.842; C -2.599 -1.792 0.768; C -2.327 -1.046 -0.364; C -2.513 0.345 -0.040; C -2.898 0.428 1.288; H -3.302 -1.170 2.799; H -2.524 -2.866 0.855; H -2.099 -1.444 -1.343; H -2.444 1.169 -0.736; H -3.087 1.338 1.838; C -0.040 -0.324 -2.977; O -0.113 0.335 -1.756; H 0.361 0.352 -3.738; H -1.034 -0.650 -3.306; H 0.611 -1.202 -2.907; C 1.225 2.034 1.802; O 0.692 1.518 0.622; H 0.927 1.433 2.667; H 0.871 3.059 1.945; H 2.318 2.052 1.746; C 1.946 -2.133 0.781; O 1.175 -1.342 -0.070; H 2.000 -3.151 0.385; H 2.964 -1.736 0.850; H 1.512 -2.167 1.785; F -0.363 -0.563 1.924; H -1.524 -0.752 2.043"}}, "rates": {"method": "Transition-state theory for this one path, with no tunnelling or recrossing, for a free precursor molecule in 100 Pa of the co-reactant. It's capped where the step or its reverse would outrun the collisions of hard spheres 5 Å across. Where the two bind by over about 90 kJ/mol, most of the precursor can be held as their complex, and reacts more slowly than this. It's the forward rate alone, in the high-pressure limit, so a small molecule at a reactor's pressure can be far slower, and a surface far faster. The rates aren't checked against measurements, and an error of 10 kJ/mol changes one 8-fold at 300 °C. The methods share their entropies, whose error can be tenfold too, and isn't in the spread.", "200 °C": {"log10_of_the_rate_per_s": {"ωB97M-V": -3.1, "PBE0-D3(BJ)": -2.4, "r²SCAN-D4": -0.3, "ωB97M(2)": -3.7, "CCSD(T)": -4.3}, "spread_across_methods_in_powers_of_ten": 4.0, "in_ωB97M-V": {"set_by": "the saddle", "ΔH_kJ_per_mol": 48, "log10_of_the_prefactor_of_exp(−ΔH/RT)_per_s": 2.3}}, "300 °C": {"log10_of_the_rate_per_s": {"ωB97M-V": -2.1, "PBE0-D3(BJ)": -1.5, "r²SCAN-D4": 0.2, "ωB97M(2)": -2.6, "CCSD(T)": -3.1}, "spread_across_methods_in_powers_of_ten": 3.3, "in_ωB97M-V": {"set_by": "the saddle", "ΔH_kJ_per_mol": 49, "log10_of_the_prefactor_of_exp(−ΔH/RT)_per_s": 2.4}}, "400 °C": {"log10_of_the_rate_per_s": {"ωB97M-V": -1.3, "PBE0-D3(BJ)": -0.9, "r²SCAN-D4": 0.6, "ωB97M(2)": -1.8, "CCSD(T)": -2.2}, "spread_across_methods_in_powers_of_ten": 2.8, "in_ωB97M-V": {"set_by": "the saddle", "ΔH_kJ_per_mol": 49, "log10_of_the_prefactor_of_exp(−ΔH/RT)_per_s": 2.5}}}, "species": [{"species": "TiCp(OMe)3", "name": "(cyclopentadienyl)trimethoxotitanium", "formula": "C8H14O3Ti", "spin": "singlet", "starts_relaxed": {"by the learned potential": 32, "by DFT, until clearly higher": 3}, "in_PBE0-D3(BJ)": {"bonds_to_the_centre": [{"ligand": "Cp", "count": 1, "binds": "by 5 of its 5 possible donor atoms", "distances_Å": {"Ti–C": [2.373, 2.377, 2.378, 2.394, 2.395]}, "sum_of_those_bonds'_orders": 1.08, "ligand's_intrinsic_charge_e": -0.35}, {"ligand": "OMe", "count": 2, "distances_Å": {"Ti–O": 1.797}, "bond_order": 0.99, "relaxed_force_constant_N_per_m": 343, "ligand's_intrinsic_charge_e": -0.34}, {"ligand": "OMe", "count": 1, "distances_Å": {"Ti–O": 1.812}, "bond_order": 0.95, "relaxed_force_constant_N_per_m": 296, "ligand's_intrinsic_charge_e": -0.37}], "angles_degrees": {"Cp–Ti–O": [114, 115], "O–Ti–O": [103, 104, 106]}, "centre's_charge_e": {"intrinsic": 1.43, "Bader": 2.19}, "dipole_moment_D": 1.84, "highest_filled_level_eV": -6.84, "orbital_gap_eV": 6.23, "zero_point_energy_kJ_per_mol": 551.2, "entropy_at_298_K_J_per_mol_K": 526, "strongest_harmonic_infrared_bands_[cm⁻¹,km/mol]": [[828, 175], [1164, 228], [1189, 263], [1200, 642], [2984, 276]], "atoms_Å": "Ti 0.000 0.000 0.000; C -1.685 -0.288 1.652; C -1.813 -1.350 0.737; C -2.171 -0.810 -0.513; C -2.291 0.590 -0.363; C -1.992 0.911 0.969; H -1.383 -0.371 2.685; H -1.613 -2.390 0.940; H -2.302 -1.366 -1.429; H -2.526 1.293 -1.147; H -1.959 1.905 1.388; C -0.161 0.617 -3.009; O 0.304 0.386 -1.728; H 0.024 1.656 -3.305; H -1.239 0.426 -3.092; H 0.353 -0.037 -3.722; C 0.858 2.223 1.946; O 0.867 1.266 0.948; H 0.134 1.983 2.735; H 0.606 3.210 1.541; H 1.848 2.292 2.409; C 1.429 -2.254 1.358; O 1.006 -1.479 0.290; H 2.120 -3.027 1.005; H 1.951 -1.648 2.109; H 0.588 -2.756 1.855"}}, {"species": "HF", "name": "hydrogen fluoride", "formula": "HF", "smiles": "F", "spin": "singlet"}, {"species": "TiF(OMe)3", "name": "fluorotrimethoxotitanium", "formula": "C3H9FO3Ti", "spin": "singlet", "starts_relaxed": {"by the learned potential": 32, "by DFT, until clearly higher": 2}, "in_PBE0-D3(BJ)": {"bonds_to_the_centre": [{"ligand": "F", "count": 1, "distances_Å": {"Ti–F": 1.785}, "bond_order": 0.77, "relaxed_force_constant_N_per_m": 388, "ligand's_intrinsic_charge_e": -0.52}, {"ligand": "OMe", "count": 3, "distances_Å": {"Ti–O": 1.775}, "bond_order": 1.01, "relaxed_force_constant_N_per_m": 377, "ligand's_intrinsic_charge_e": -0.35}], "angles_degrees": {"F–Ti–O": [110], "O–Ti–O": [109]}, "centre's_charge_e": {"intrinsic": 1.56, "Bader": 2.35}, "dipole_moment_D": 3.5, "highest_filled_level_eV": -8.15, "orbital_gap_eV": 7.23, "zero_point_energy_kJ_per_mol": 334.5, "entropy_at_298_K_J_per_mol_K": 472, "strongest_harmonic_infrared_bands_[cm⁻¹,km/mol]": [[652, 383], [726, 235], [1171, 276], [1193, 946], [3016, 240]], "atoms_Å": "Ti 0.000 0.000 0.000; F 0.753 -1.288 -0.980; C 1.897 2.201 0.932; O 1.263 0.970 0.784; H 2.944 2.121 0.626; H 1.865 2.516 1.979; H 1.412 2.970 0.321; C -2.226 1.562 -1.394; O -0.979 1.053 -1.042; H -3.005 1.201 -0.714; H -2.481 1.256 -2.412; H -2.209 2.655 -1.356; C -1.300 -0.944 2.597; O -1.038 -0.722 1.247; H -2.312 -0.609 2.842; H -0.589 -0.403 3.230; H -1.225 -2.012 2.821"}}, {"species": "CpH", "name": "cyclopentadiene", "formula": "C5H6", "smiles": "C1=CCC=C1", "spin": "singlet"}], "run_times": ["search over shapes, conformers and spins, with the learned potential OrbMol-v2, 4 runs (2 to 26 atoms): 10 to 173 s each on 4 vCPUs (AMD EPYC, Intel Xeon).", "PBE0-D3(BJ) relaxations and vibrations, in the DFT code (26 atoms): 368 s on 16 vCPUs (AMD EPYC).", "single points in four functionals, with PBE0's charges and bond orders, in the DFT code, 2 runs (26 to 28 atoms): 86 to 178 s each on 16 vCPUs (AMD EPYC).", "PBE0-D3(BJ) relaxations and vibrations, in the DFT code, 2 runs (2 to 11 atoms): 4 to 23 s each on 4 vCPUs (AMD EPYC).", "single points in four functionals, with PBE0's charges and bond orders, in the DFT code, 2 runs (2 to 11 atoms): 9 to 40 s each on 4 vCPUs (AMD EPYC).", "PBE0-D3(BJ) relaxations and vibrations, in the DFT code (17 atoms): 150 s on 8 vCPUs (AMD EPYC).", "single points in four functionals, with PBE0's charges and bond orders, in the DFT code (17 atoms): 89 s on 8 vCPUs (AMD EPYC).", "CCSD(T) in a triple-zeta basis, and MP2 in a quadruple-zeta one, in the DFT code (26 atoms): 46 s on one H200.", "CCSD(T) in a triple-zeta basis, and MP2 in a quadruple-zeta one, in the DFT code (2 atoms): 3 s on 4 vCPUs (AMD EPYC).", "CCSD(T) in a triple-zeta basis, and MP2 in a quadruple-zeta one, in the DFT code (17 atoms): 349 s on 16 vCPUs (AMD EPYC).", "CCSD(T) in a triple-zeta basis, and MP2 in a quadruple-zeta one, in the DFT code (11 atoms): 24 s on 8 vCPUs (AMD EPYC).", "search for the saddle point, with the learned potential OrbMol-v2 (28 atoms): 1,149 s on 4 vCPUs (AMD EPYC).", "PBE0-D3(BJ) saddle search and vibrations, in the DFT code (28 atoms): 202 s on 16 vCPUs (AMD EPYC).", "CCSD(T) in a triple-zeta basis, and MP2 in a quadruple-zeta one, in the DFT code (28 atoms): 70 s on one H100."]}